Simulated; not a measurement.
{"formula": "La2MgAu3Al4", "space_group": "P-4m2", "property": "Mössbauer parameters", "of": {"nucleus": "197Au"}, "method": {"name": "r²SCAN", "program": "dft", "known_error": "Those of linear gold(I) were 11 to 38% too small, and those of square-planar gold(III) up to 1.9 mm/s off, most of all where the measured one is near zero."}, "notes": ["Spin–orbit coupling is left out, which can move the gradients at and beside Au. In our tests it moved some heavy elements' by next to nothing, and Bi's in Bi₂Se₃ by over half.", "The line was fitted to shifts from −1.47 to +2.45 mm/s, so one outside that range may be further off."], "caution": "Some of these results are doubtful; see the notes after them.", "structure": {"cell": {"a": 4.405, "c": 10.966}, "sites": [["La", "2g", 0, 0.5, 0.2561], ["Mg", "1a", 0, 0, 0], ["Au", "1b", 0.5, 0.5, 0], ["Au", "2g", 0, 0.5, 0.6252], ["Al", "1c", 0.5, 0.5, 0.5], ["Al", "1d", 0, 0, 0.5], ["Al", "2g", 0, 0.5, 0.8558]], "relaxed_in": "r²SCAN", "starting_structure": "a calculated one from the Alexandria database"}, "values": {"sites": {"Au1": {"isomer_shift_mm_per_s": null, "quadrupole_splitting_mm_per_s": -1.18, "Vzz_1e21_V_per_m2": -11.1, "asymmetry": 0, "Vzz_axis": "along c"}, "Au2": {"isomer_shift_mm_per_s": null, "quadrupole_splitting_mm_per_s": 0.62, "Vzz_1e21_V_per_m2": 5.76, "asymmetry": 0.22, "Vzz_axis": "along c (towards a neighbouring Al)"}}}, "ground_state": {"method": "r²SCAN", "program": "dft", "energy_above_hull_meV_per_atom": 20, "magnetic_order": "none"}, "notes_on_the_results": {"notes": ["The parameters are for atoms at rest. Velocities are for the γ ray of 77.3 keV. The splitting has the sign of eQVzz, for the ground level's tabulated quadrupole moment Q of +547 mb (Stone, IAEA, INDC(NDS)-0833, 2021). A site's number counts its element's sites in the structure's order.", "At Au1 the isomer shift comes out as +3.71 mm/s.", "At Au1, a coarser mesh of k-points changes the quadrupole splitting by 0.09 mm/s.", "At Au2 the isomer shift comes out as +5.37 mm/s.", "By Löwdin's projections in the DFT code, Au1's d orbitals hold 9.61 electrons, and dxy + dx²−y² − (dxz + dyz)/2 − dz² is +0.03, with z along the axis of Vzz; Au2's d orbitals hold 9.52 electrons, and dxy + dx²−y² − (dxz + dyz)/2 − dz² is 0.00, with z along the axis of Vzz. These counts move charge from anions to cations, so they compare only between sites with like neighbours, and to about 0.03 electron. A positive imbalance makes Vzz more positive, but uneven p orbitals, which aren't counted, often outweigh it.", "The isomer shift is against a source in Pt, from the density at the nucleus by a straight line that is fitted to the measured shifts of 12 sites. It misses those by nearly a fifth of their range, so the shift isn't given as a value."]}, "run_times": {"this_property": ["r²SCAN single point with electric field gradients (10 atoms, 1,960 k-points): 99 s on 4 vCPUs (Intel Xeon).", "r²SCAN single point with electric field gradients on a coarser k-mesh as a check (10 atoms, 800 k-points): 56 s on 4 vCPUs (Intel Xeon).", "r²SCAN single point (10 atoms, 384 k-points): 24 s on 4 vCPUs (AMD EPYC).", "Together these used 12 vCPU-minutes."]}}